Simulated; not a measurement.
{"formula": "Te2Se", "space_group": "P6_3mc", "property": "lattice thermal conductivity", "of": {"temperature_K": 300}, "method": {"name": "the phonons' Boltzmann equation with three-phonon, four-phonon and isotope scattering, and wave-like tunnelling between branches, on forces from r²SCAN+rVV10", "program": "The DFT code, phono3py 4.13 and FourPhonon 1.3, with our own scripts for the force constants", "known_error": "In our test of r²SCAN+rVV10 near 300 K on 14 crystals of layers or chains, and none of molecules, it was typically a factor of 1.4 from the measured value, and mostly too high."}, "notes": ["Te and Se are ordered here on sites with like surroundings, over which a real sample may mix them at random. The conductivity is the ordered model's. Scattering by disorder is left out, so the disordered alloy's may be several times lower, above all where it mixes unlike masses.", "The conductivity is a mean over directions, for the perfect lattice as it is at 0 K, whether or not that survives to this temperature.", "The force constants were fitted to the forces in 124 randomly displaced supercells, with Born charges found by perturbation theory with r²SCAN.", "Across weak bonds the value is the least sure: in three layered crystals, other random supercells moved it by 11 to 24%, and the ratio of the best direction to the worst by up to 37%.", "The strongest bonds set the cubic forces' share, which says little of a loosely held atom.", "The carriers' medians are weighted by the heat that each mode carries, and that of the free path needn't be the product of the other two. These medians follow whichever modes still carry the heat, so more scattering can raise them.", "The carriers' speed along a direction is only its part that way, and the figures that name no direction are of the mean.", "Branches are counted from the lowest at each wavevector.", "The phonons' mesh has 1,805 wavevectors, and a listed mode's share of the heat is that of all its equivalent wavevectors together. The modes nearest Γ also stand for the longer waves that the mesh misses, so their shares, and those of the lowest frequencies, depend on the mesh.", "Tunnelling between branches is in the conductivity, and is left out of the shares of the heat and of the medians.", "The grains' walls are taken to scatter every phonon. The values by axis within one grain have the bulk crystal's tunnelling.", "An element's sites are numbered in the order in which the structure lists them.", "Wavevectors q are in the reciprocal axes of the conventional cell.", "The values leave out spin–orbit coupling.", "The remaining notes are on the crystal's structure and ground state.", "Without spin–orbit coupling, a narrow gap in r²SCAN+rVV10 of a compound of Sb, Te, Hg or Tl can be too wide as well as too narrow.", "With spin–orbit coupling a gap in r²SCAN+rVV10 is usually too narrow, so it needn't be nearer the real one than the gap without."], "caution": "Some of these results are doubtful; see the notes after them.", "structure": {"cell": {"a": 4.07, "c": 12.738}, "sites": [["Te", "2a", 0, 0, 0], ["Te", "2b", "1/3", "2/3", 0.1472], ["Se", "2b", "1/3", "2/3", 0.7738]], "relaxed_in": "r²SCAN+rVV10", "starting_structure": "a calculated one from the Open Quantum Materials Database"}, "values": {"conductivity_W_per_m_K": 1.9, "conductivity_by_axis_W_per_m_K": {"a": 2.5, "b": 2.5, "c": 0.71}, "isotopically_pure_conductivity_W_per_m_K": 1.9, "conductivity_in_100_nm_grains_W_per_m_K": 1.5, "conductivity_by_axis_within_one_100_nm_grain_W_per_m_K": {"a": 2.0, "b": 2.0, "c": 0.48}, "frequency_below_which_heat_is_carried_in_100_nm_grains_cm-1": {"50%": 39, "90%": 113}, "percent_of_heat_by_the_lowest_three_branches_in_100_nm_grains": 50, "lattice_thermal_diffusivity_mm2_per_s": 1.4, "isochoric_heat_capacity_MJ_per_m3_K": 1.33, "heat_carriers": {"median_free_path_nm": 17, "median_speed_km_per_s": 1.5, "median_lifetime_ps": 10, "percent_of_heat_capacity_that_carries_half_the_heat": 3.1}, "heat_carriers_along_the_best_direction": {"median_speed_km_per_s": 1.3, "median_lifetime_ps": 9.6, "percent_of_heat_capacity_that_carries_half_the_heat": 2.0}, "heat_carriers_along_the_worst_direction": {"median_speed_km_per_s": 1.1, "median_lifetime_ps": 29, "percent_of_heat_capacity_that_carries_half_the_heat": 0.31}, "frequency_below_which_heat_is_carried_cm-1": {"50%": 34, "90%": 103}, "percent_of_heat_by_frequency_cm-1": {"0 to 20": 26, "20 to 40": 34, "40 to 60": 21, "60 to 80": 5, "80 to 100": 4, "100 to 120": 3, "120 to 140": 3, "over 140": 4}, "percent_of_heat_by_branch": {"1": 20, "2": 21, "3": 15, "4": 8, "5": 12, "6": 8, "7 to 18": 16}, "modes_that_carry_the_most_heat": [{"branch": 3, "at": "q = (1/19, 0, 1/5)", "equivalent_wavevectors": 12, "frequency_cm-1": 20, "speed_km_per_s": 2.8, "lifetime_ps": 29, "percent_of_heat": 3.2}, {"branch": 3, "at": "q = (1/19, 0, 0)", "equivalent_wavevectors": 6, "frequency_cm-1": 17, "speed_km_per_s": 3.2, "lifetime_ps": 39, "percent_of_heat": 3.0}, {"branch": 2, "at": "q = (1/19, 0, 0)", "equivalent_wavevectors": 6, "frequency_cm-1": 9, "speed_km_per_s": 1.7, "lifetime_ps": 120, "percent_of_heat": 2.6}, {"branch": 2, "at": "q = (1/19, 0, 1/5)", "equivalent_wavevectors": 12, "frequency_cm-1": 11, "speed_km_per_s": 1.6, "lifetime_ps": 64, "percent_of_heat": 2.2}, {"branch": 1, "at": "q = (1/19, 0, 1/5)", "equivalent_wavevectors": 12, "frequency_cm-1": 10, "speed_km_per_s": 1.5, "lifetime_ps": 65, "percent_of_heat": 2.0}, {"branch": 3, "at": "q = (0, 0, 1/5)", "equivalent_wavevectors": 2, "frequency_cm-1": 12, "speed_km_per_s": 2.2, "lifetime_ps": 100, "percent_of_heat": 1.5}, {"branch": 1, "at": "q = (1/19, 0, 0)", "equivalent_wavevectors": 6, "frequency_cm-1": 6, "speed_km_per_s": 1.6, "lifetime_ps": 59, "percent_of_heat": 1.3}, {"branch": 4, "at": "q = (1/19, 1/19, 1/5)", "equivalent_wavevectors": 12, "frequency_cm-1": 30, "speed_km_per_s": 2.7, "lifetime_ps": 14, "percent_of_heat": 1.1}], "heat_capacity_weighted_anharmonic_linewidth_percent_of_frequency": 5.9, "cubic_forces_at_classical_thermal_displacements_percent_of_harmonic": 18, "four_phonon_percent_of_heat_carrying_phonons_scattering": 10, "tunnelling_percent_of_conductivity": 7}, "ground_state": {"method": "r²SCAN+rVV10", "program": "dft", "energy_above_hull_meV_per_atom": 56, "magnetic_order": "none"}, "notes_on_the_results": {"notes": ["The conductivity would be 12% higher without four-phonon scattering, and 3% lower in the relaxation-time approximation.", "Our own correction for the longest sound waves, which phono3py's mesh samples poorly, gives 7% of the conductivity.", "Tunnelling isn't calculated again for the mean values without four-phonon scattering, with one isotope of each element and in grains, but is held at 0.14 W/(m K).", "By the fitted force constants, the lowest optical mode at Γ is 20 cm⁻¹, moving the atoms mostly perpendicular to c, with 83% of its kinetic energy on Te (50% on Te2 and 34% on Te1) and 17% on Se; and the lowest mode of the waves that double the cell, at A, is 14 cm⁻¹, moving the atoms mostly perpendicular to c, with 81% of its kinetic energy on Te (45% on Te2 and 36% on Te1) and 19% on Se. Under 40 cm⁻¹ the fit can be off by tens of cm⁻¹, and can hide a weak instability.", "At 300 K its phonons are strongly damped. Heat then also shifts their frequencies, which is left out, and can change the value by a third or more.", "A separate calculation of its harmonic spectrum, by frozen waves, found no imaginary mode at its own wavevectors.", "The remaining notes are on the crystal's structure and ground state.", "The crystal's relaxation began in space group Cmc2_1 with 6 atoms in the primitive cell, and ended within 0.03 Å of the higher symmetry of space group P6_3mc.", "The crystal lies 56 meV per atom above another structure of this formula, one from our own calculations in space group C2, whose strongest bonds, judged by their lengths, form chains."]}, "run_times": {"this_property": ["Drawing of randomly displaced supercells: 1 s on 4 vCPUs (AMD EPYC).", "r²SCAN+rVV10 single point, 126 runs: from 11 s (30 atoms, 8 k-points) to 35 s (30 atoms, 24 k-points) on 16 vCPUs (AMD EPYC), summing to 45 min.", "r²SCAN+rVV10 single point, 2 runs (18 atoms, 18 k-points): 21 to 22 s each on 4 vCPUs (AMD EPYC).", "r²SCAN DFPT permittivity and Born charges with their ground state (6 atoms, 243 k-points, 784-point k-mesh for the density and further k-points of its own for the field's response): 88 s on 16 vCPUs (AMD EPYC).", "phono3py and FourPhonon, phonon Boltzmann transport with three-phonon scattering and randomly sampled four-phonon processes, after a fit of force constants to given forces (6 atoms, 1,805 three-phonon q-points): 2.7 min on 16 vCPUs (Intel Xeon).", "Together these used 13 vCPU-hours."]}}